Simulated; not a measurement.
{"formula": "CuAlP2S6", "space_group": "R3", "property": "one free layer's structure and bands, and the energy to peel it off the crystal", "method": {"name": "r²SCAN+rVV10", "program": "dft", "known_error": "In our tests its exfoliation energies lay within the wide scatter of measurements for three crystals and 35% under the one measurement for a fourth, the gaps of 11 monolayers were on average a fifth narrower than tunnelling spectra give on a substrate (which itself narrows them), and the ionisation energies of three dichalcogenides were within 0.15 eV of the usual values on a substrate, so that with the narrow gaps their affinities came out 0.4 to 0.6 eV too large, while wide-gap BN's ionisation energy was 1.5 eV too small."}, "notes": ["A layer's two faces differ, and the crystal's layers all point one way, so the free layer's energy includes that of the field across it, which the crystal lacks.", "The layer is polar, so its ionisation energies and affinities are for its lower face and then its upper one, by the heights in its structure.", "The layer's values leave out spin–orbit coupling.", "The shortest contact between the crystal's layers is S–S.", "The layer was relaxed with about 14 Å of vacuum between its images, keeping its symmetry, and wasn't tested for distortions or unstable vibrations. Its cell is converged to about 0.3% by its stress, with any steps made between relaxations in fixed cells.", "The space group and the ground state are the bulk crystal's, as are the sizes of the errors in the later notes, though their warnings about the method hold for the layer too.", "The remaining notes are on the crystal's structure and ground state.", "r²SCAN+rVV10 puts Cu's and Ag's filled d levels too high, so such a compound's gap is typically 0.6 to 1.1 eV too narrow, and can close."], "caution": "Some of these results are doubtful; see the notes after them.", "values": {"exfoliation_energy_meV_per_Å2": 18.3, "exfoliation_energy_meV_per_atom": 56, "layer_band_gap_eV": 2.64, "layer_gap_is_direct": null, "layer_least_direct_gap_eV": 2.71, "layer_least_direct_gap_at": "Γ", "layer_ionisation_energy_eV": [5.9, 6.54], "layer_electron_affinity_eV": [3.26, 3.9], "layer_step_in_vacuum_level_eV": 0.64, "layer_magnetic_order": "none", "layer_thickness_between_outermost_nuclei_Å": 3.21, "layer_strain_when_freed_percent": 0.0, "layer_spacing_in_the_crystal_Å": 6.45, "shortest_contact_between_layers_Å": 3.71}, "structure": {"free_layer": {"layer_group_in_its_standard_setting": "p3", "cell": {"a": 5.952, "b": 5.952, "gamma": 120.0}, "columns": ["element", "x", "y", "height_Å"], "atoms": [["Cu", 0.3333, 0.6667, -1.26], ["Al", 0.6667, 0.3333, 0.18], ["P", 0.0, 0.0, -1.049], ["P", 0.0, 0.0, 1.131], ["S", 0.351, 0.3093, -1.604], ["S", 0.6907, 0.0417, -1.604], ["S", 0.9583, 0.649, -1.604], ["S", 0.3393, 0.0175, 1.604], ["S", 0.6783, 0.6607, 1.604], ["S", 0.9825, 0.3217, 1.604]], "relaxed_in": "r²SCAN+rVV10"}, "bulk_crystal": {"cell": {"a": 5.952, "c": 19.341}, "sites": [["Cu", "3a", 0, 0, 0], ["Al", "3a", 0, 0, 0.4106], ["P", "3a", 0, 0, 0.6802], ["P", "3a", 0, 0, 0.793], ["S", "9b", 0.0055, 0.3501, 0.1514], ["S", "9b", 0.0191, 0.6426, 0.9856]], "relaxed_in": "r²SCAN+rVV10", "starting_structure": "a calculated one, made by putting other elements into a structure from the Materials Project or the Crystallography Open Database and relaxing it with the learned potential PET-OMat"}}, "ground_state": {"method": "r²SCAN+rVV10", "program": "dft", "energy_above_hull_meV_per_atom": 3, "magnetic_order": "none"}, "notes_on_the_results": {"notes": ["The layer's gap comes out indirect, with its valence top at K and its conduction bottom at Γ, but by under 0.1 eV, too little for the method to settle.", "The layer's gap in HSE06 isn't given, since that is set up only for a layer with a gap of its own whose two faces' vacuum levels differ by under 0.5 eV."]}, "run_times": {"this_property": ["r²SCAN+rVV10 single point, 8 runs (10 atoms): from 8 s (80 k-points) to 18 s (16 k-points, cell with vacuum) on 4 vCPUs (AMD EPYC), summing to 1.7 min.", "r²SCAN+rVV10 relaxation in a fixed cell, 2 runs (10 atoms, 16 k-points, cell with vacuum): 15 s (7 steps) and 16 s (6 steps) on 4 vCPUs (AMD EPYC).", "r²SCAN+rVV10 single point with band energies, 2 runs (10 atoms, 16 k-points, cell with vacuum): 19 s (bands at 20 k-points) and 23 s (bands at 21 k-points) on 4 vCPUs (AMD EPYC).", "Together these used 12 vCPU-minutes."]}}